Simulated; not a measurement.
{"formula": "SnP2H8Br6", "space_group": "Fm-3m", "property": "refractive index and optical absorption", "method": {"name": "r²SCAN+rVV10 by independent particles, moved to HSE06's gap, without excitons, local fields, phonons or spin–orbit coupling", "program": "dft", "known_error": "In our tests on three crystals of molecules or rare-gas atoms the refractive index was 6 to 9% too high, partly because their relaxed cells are denser than the measured ones."}, "notes": ["The onsets rest on HSE06's gap, which is too narrow in such crystals, and leave out excitons, which lower a real edge and so take back much of that error, or reverse it. In our two tests, that gap lay 0.3 and 0.4 eV above the measured edge of absorption."], "caution": "Some of these results are doubtful; see the notes after them.", "values": {"refractive_index_at_long_wavelengths": 1.92, "electronic_permittivity": 3.69, "refractive_index_at_589_nm": 2.0, "abbe_number": null, "onset_of_direct_absorption_at_1_per_μm_eV": 2.74, "onset_above_band_gap_eV": 0.36, "onset_of_direct_absorption_at_10_per_μm_eV": 3.74, "direct_absorption_at_589_nm_per_μm": 0, "efficiency_of_an_ideal_solar_cell_0.5_μm_thick_by_direct_absorption_percent": 7.2}, "structure": {"cell": {"a": 10.971}, "sites": [["Sn", "4a", 0, 0, 0], ["P", "8c", 0.25, 0.25, 0.25], ["H", "32f", 0.3236, 0.3236, 0.3236], ["Br", "24e", 0.2395, 0, 0]], "relaxed_in": "r²SCAN+rVV10", "starting_structure": "a calculated one, made by putting other elements into a structure from the Materials Project or the Crystallography Open Database and relaxing it with the learned potential PET-OMat"}, "ground_state": {"method": "r²SCAN+rVV10", "program": "dft", "energy_above_hull_meV_per_atom": 0, "magnetic_order": "none"}, "notes_on_the_results": {"notes": ["Every transition is moved up by 0.70 eV, which makes the least direct gap 2.38 eV, as in HSE06. That is also its band gap.", "The transition across r²SCAN+rVV10's least direct gap, at Γ, is forbidden or nearly so: its Kane energy 2|p|²/m is under 0.01 eV. The first transition at that point whose mean Kane energy is 1 eV or more lies 0.35 eV higher.", "Direct absorption that is under 1 per μm, but can still matter in a thick piece, begins at the least direct gap of 2.38 eV.", "Up to 9 eV, the mean ε₂, smoothed by 0.1 eV, has peaks of 1.1 at 3.8 eV, 5.7 at 6.6 eV and 5.6 at 8.4 eV.", "The index rises by 0.0893 from 656 to 486 nm, for an Abbe number of 11.2, which doesn't count, since the crystal absorbs at or near those wavelengths.", "Sunlight (AM1.5G) offers 7.8 mA/cm² above the band gap of 2.38 eV, of which a film 500 nm thick on a mirror, with no reflection at its front, absorbs 3.8. With only the radiative loss of a perfect absorber with that gap, a film's efficiency would be 7.2%.", "Spin–orbit coupling, which is left out, narrows the least direct gap by 0.11 eV, and may move the onsets by as much.", "The remaining notes are on the crystal's structure and ground state.", "In our tests on crystals of molecules, so narrow a gap in r²SCAN+rVV10 was typically 25 to 40% narrower than HSE06's, which may itself be too narrow."]}, "run_times": {"this_property": ["HSE06 single point with band energies (17 atoms, 3×3×3 k-mesh, bands at 3 k-points): 15 s on 16 vCPUs (Intel Xeon).", "r²SCAN+rVV10 single point with independent-particle optics (17 atoms, 4×4×4 k-mesh, 102 bands, k·p interpolation between the k-points): 38 s on 4 vCPUs (Intel Xeon).", "r²SCAN+rVV10 single point with independent-particle optics (17 atoms, 4×4×4 k-mesh, 1 k-point for the optics, 28 empty bands): 22 s on 4 vCPUs (Intel Xeon).", "Together these used 8.0 vCPU-minutes."]}}